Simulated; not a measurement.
{"fragment": "cyclo[C(C(C)(CH2))CHCHC(CO)CHCH]", "formula": "C10H6O", "face": "Ru(10-11)", "about": "Part of a network of reactions for the thermal atomic layer deposition of Ru on itself. The slab was cut from the crystal at rev-vdW-DF2's lattice (a = 2.711, c = 4.276 Å), and is 6.5 Å thick, with its lowest 50% of atoms held. In rev-vdW-DF2 its surface energy is 10% above that of the lowest face that was tried, (0001). In rev-vdW-DF2's tests of this slab with Cl, CO and an adatom, a finer k-mesh than the energies' moved an energy of adsorption by up to 0.02 eV (1.0%), a wider cell (where the site was the same) by 0.008 eV (0.4%), and more held layers by 0.09 eV (4.8%), where the percentages are of those energies' mean size.", "method": "Plane-wave PAW DFT. rev-vdW-DF2 made the structures and vibrations, from starts that learned potentials proposed, and r²SCAN+rVV10, optB88-vdW and RPBE are single points on those structures. optB88-vdW is close kin to rev-vdW-DF2, so their agreement shows little, and RPBE has no dispersion, so it binds large fragments too weakly. A star marks what is adsorbed. Each fragment is alone in its cell on a clean face, where a film that grows is crowded and rough. Energies are electronic, with no zero-point energy unless they say so. The slab is Ru96, with its lowest 48 atoms held, in a cell of 1.59 nm² by 22.5 Å, with a dipole correction. Its k-mesh is 2×2 shifted for structures and 2×2 shifted for energies, which are extrapolated from a Gaussian smearing of 0.2 eV. Each energy had a search for lower electronic states. rev-vdW-DF2's also tested for a magnet, and the other methods have spin only where it found one. Free molecules and solids were relaxed in rev-vdW-DF2 too, in cells and meshes of their own, and each method has one cutoff for them and the slab. Atoms count as bonded within 1.22 times the sum of their covalent radii plus 0.1 Å, and hollows of different stacking aren't told apart. Wavenumbers are with the slab held still, so by the reduced mass the stretch of a bond to one of its atoms is too low, by up to about half where that atom is much the lighter.", "search": "The learned potential PET-MAD relaxed 112 starts, which were made by docking it at random sites. It then tried 96 changes to the lowest. Another learned potential relaxed 144 more starts. DFT relaxed 4 of the proposed structures.", "known_errors": ["Against 9 binding energies of H, O and small molecules on Ru, Rh and Ir, derived from measurements, the mean absolute error was 0.33 eV (29% of the mean size) in rev-vdW-DF2, 0.49 (43%) in r²SCAN+rVV10, 0.33 (29%) in optB88-vdW and 0.29 (25%) in RPBE. In rev-vdW-DF2, all of them were too strong. RPBE's error is mostly that of NH₃ and two alkanes, which it binds too weakly or not at all. In rev-vdW-DF2, 7 differences between them of over 0.2 eV (0.61 on average) were 25% off, and 100% had the right sign. So rev-vdW-DF2 missed our pass mark (0.2 eV and 25%, with differences under 50% off and 85% right in sign). Trends between faces are barely tested. No measured case had a halogen, a precursor or a large ligand, or was on Mo or a compound.", "A random 75 early fragments were searched again, about three times as hard and from another seed. In rev-vdW-DF2 that found a state over 0.1 eV lower (3% of a mean formation energy) in 6 of them, by at most 0.8 eV. The larger ones among them had had about 50 to 65 starts on PET-MAD, where later ones have 112."], "first_starts_that_became_something_else_on_PET-MAD": {"cyclo[C(C(C)(CH2))CHCC(CO)CHCH]* + H*": 6, "cyclo[C(C(C)(CH2))CCHC(CO)CHCH]* + H*": 3, "[O][C][C]1[CH][CH][C]([C]2[C][CH2]2)[CH][CH]1*": 3, "cyclo[C(CCCH2)CHCHC(CO)CHCH]*": 2, "others": 11}, "formation_energy_eV": {"reaction": "10 CH4(g) + H2O(g) → cyclo[C(C(C)(CH2))CHCHC(CO)CHCH]* + 18 H2(g)", "rev-vdW-DF2": 7.84, "r²SCAN+rVV10": 8.87, "optB88-vdW": 8.16, "RPBE": 12.11, "range": "4.27 eV, 46% of their mean size (1.03 eV without RPBE)", "signs": "agree"}, "in_rev-vdW-DF2": {"bonded": "C to 4 Ru; C to 2 Ru (×2); C to 1 Ru (×7); O to 2 Ru", "bonds_to_the_slab_Å": {"C1–Ru(s)": [2.06, 2.07, 2.23, 2.33], "C2–Ru(s)": [2.31, 2.43], "C3–Ru(s)": [2.2], "C6–Ru(s)": [2.15], "C7–Ru(s)": [2.23], "C9–Ru(s)": [2.29], "C11–Ru(s)": [2.23], "C12–Ru(s)": [2.03, 2.2], "O13–Ru(s)": [2.13, 2.14], "C14–Ru(s)": [2.16], "C16–Ru(s)": [2.28]}, "own_bonds_Å": {"C1–C2": 1.46, "C2–C3": 1.45, "C2–C6": 1.48, "C6–C7": 1.45, "C7–C9": 1.45, "C9–C11": 1.44, "C11–C12": 1.46, "C12–O13": 1.36, "C11–C14": 1.46, "C6–C16": 1.46, "C14–C16": 1.42}, "bader_charge_e": -1.69, "bader_charges_e": {"C1": -0.55, "C2": -0.05, "C3": -0.16, "C6": -0.08, "C7": -0.1, "C9": -0.1, "C11": -0.06, "C12": 0.29, "O13": -1.01, "C14": -0.1, "C16": -0.1}, "work_function_eV": {"clean": 5.2, "with_it": 4.6}, "d_band_centre_of_the_bonded_atoms_when_clean_eV": -1.37, "largest_move_of_a_slab_atom_Å": 0.18, "wavenumbers_cm-1": "138 175 205 255 299 311 316 335 357 369 388 423 454 477 498 502 555 573 591 604 639 691 713 749 787 806 822 843 899 938 971 1005 1020 1039 1092 1190 1215 1229 1259 1285 1335 1363 1391 1396 1426 2957 3059 3063 3063 3073 3075", "poses_and_their_eV_above_it_on_the_structures_mesh": [["C to 4 Ru; C to 2 Ru (×2); C to 1 Ru (×7); O to 2 Ru", 0.0], ["C to 4 Ru; C to 2 Ru (×2); C to 1 Ru (×7); O to 2 Ru", 0.08], ["C to 4 Ru; C to 1 Ru (×8); C to 2 Ru; O to 2 Ru", 0.39], ["C to 4 Ru; C to 1 Ru (×8); C to 2 Ru; O to 2 Ru", 0.51]], "structure_Å": "C1 0.00 0.00 0.94; C2 0.93 0.73 1.80; C3 2.25 0.17 1.96; H4 3.01 0.76 2.48; H5 2.26 -0.90 2.25; C6 0.60 2.15 2.06; C7 -0.80 2.51 2.11; H8 -1.53 1.77 2.46; C9 -1.21 3.90 2.04; H10 -2.23 4.17 2.31; C11 -0.19 4.91 1.93; C12 -0.49 6.17 1.26; O13 -1.61 6.90 1.51; C14 1.21 4.57 2.16; H15 1.85 5.34 2.58; C16 1.61 3.20 2.18; H17 2.60 2.94 2.58; Ru(s) 0.20 -1.69 -0.22; Ru(s) 1.99 0.37 -0.21; Ru(s) -0.13 2.03 0.04; Ru(s) -1.87 -0.07 0.05; Ru(s) -0.92 4.54 -0.15; Ru(s) 0.78 6.70 -0.24; Ru(s) -1.23 8.42 0.06; Ru(s) -3.04 6.23 0.07; Ru(s) 1.78 4.16 0.12"}, "run_times": ["a search for a fragment's poses with the learned potential PET-MAD (113 atoms): 1,102 s on 16 vCPUs (Intel Xeon).", "relaxations with a learned potential, and not DFT (113 atoms): 38 s on one shared H100.", "rev-vdW-DF2 relaxation of a slab, 5 runs (96 to 113 atoms): 107 to 267 s each on 16 vCPUs (AMD EPYC, Intel Xeon).", "rev-vdW-DF2 single point on a slab, with a search for lower electronic states, 3 runs (96 to 113 atoms): 80 to 941 s each on 16 vCPUs (Intel Xeon).", "r²SCAN+rVV10 single point on a slab, with a search for lower electronic states, 2 runs (96 to 113 atoms): 357 to 371 s each on 16 vCPUs (AMD EPYC, Intel Xeon).", "optB88-vdW single point on a slab, with a search for lower electronic states, 2 runs (96 to 113 atoms): 49 to 89 s each on 16 vCPUs (AMD EPYC).", "RPBE single point on a slab, with a search for lower electronic states, 2 runs (96 to 113 atoms): 49 to 111 s each on 16 vCPUs (AMD EPYC).", "rev-vdW-DF2 force constants of an adsorbate by finite differences in the DFT code, 3 runs (113 atoms): 1,221 to 1,708 s each on 16 vCPUs (AMD EPYC, Intel Xeon)."]}